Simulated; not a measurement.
{"formula": "TiRu", "space_group": "Pm-3m", "property": "optical response and colour of a metal", "method": {"name": "r²SCAN", "program": "dft", "known_error": "In our tests on 21 metals, its reflectance near 633 nm missed the measured one by 4 percentage points in the median, but by 19 to 28 in copper, TiN and AuAl₂, and in an earlier test by 38 in VN."}, "notes": ["The spectrum is that of independent particles, without local fields or spin–orbit coupling. The free electrons' damping isn't calculated, but taken as 0.1 eV. The transitions between bands are smeared by 0.1 eV, and their lifetimes, which would smooth peaks and dips, are left out.", "A reflectance is a flat surface's at normal incidence, and the colour is that of its mirror reflection in daylight. They and ε are means over polarisations. The film is free-standing and has that mean ε, and the sunlight is AM1.5G. The sphere is far smaller than the wavelength, and a value for a range is a mean over photon energy.", "The lowest plasmon is taken as the first energy at which ε₁ rises through zero with an ε₂ under 2, or under 5 if that zero is sharp. The strongest peak of energy loss can lie far higher. Over 8 eV ε₁ often grazes zero, so the plasmon can be many eV wide, and another zero could have counted. Its energy hasn't been tested against measurement."], "structure": {"cell": {"a": 3.066}, "sites": [["Ti", "1a", 0, 0, 0], ["Ru", "1b", 0.5, 0.5, 0.5]], "relaxed_in": "r²SCAN", "starting_structure": "a measured one from the Crystallography Open Database"}, "values": {"unscreened_plasma_energy_of_free_electrons_eV": 4.73, "lowest_plasmon_eV": 10.93, "interband_onset_eV": null, "reflectance_percent": {"450 nm": 64, "550 nm": 60, "633 nm": 59, "650 nm": 58}, "permittivity_at_633_nm": {"ε1": 29, "ε2": 37}, "interband_ε2": {"0.5 eV": 10, "0.75 eV": 16, "1 eV": 15, "1.25 eV": 15, "1.5 eV": 19, "2 eV": 38, "3 eV": 27, "5 eV": 14}, "colour_CIELAB": {"L*": 82, "a*": 0, "b*": -3, "C*": 3}, "sunlight_absorbed_by_an_opaque_piece_percent": 44, "daylight_through_a_10_nm_film_percent": 9, "absorption_of_a_small_sphere_in_water_um2_per_um3": {"400 to 700 nm": 6.3, "700 to 1350 nm": 2.7}, "mean_interband_ε2_from_800_to_2500_nm": 15}, "ground_state": {"method": "r²SCAN", "program": "dft", "energy_above_hull_meV_per_atom": 0, "magnetic_order": "none"}, "notes_on_the_results": {"notes": ["The mean ε₁ first rises through zero at 0.80 eV, but with an ε₂ of 19 that is too damped to count as a plasmon. The lowest zero that is sharp, or has little loss, is the plasmon at 10.93 eV.", "Up to 8 eV, the mean ε₂ of the transitions between bands has local peaks of 46 at 2.5 eV and 31 at 4.0 eV. It is already over 1 at 0.3 eV, the lowest energy that is looked at, so no onset is given. A clear window, in which it stays under 1 just above the plasmon, is looked for only where the plasmon lies under 5 eV.", "Between 0.5 and 5 eV, a small sphere of it in water absorbs with its most prominent peak at 0.84 eV, where its cross-section for each volume is 4.5 μm² per μm³ and ε is 2.8 + 18i. By 5 eV that cross-section has risen further, to 29. The sphere's plasmon needs ε₁ near −3.5 and a small ε₂."]}, "run_times": {"this_property": ["r²SCAN single point with independent-particle optics (2 atoms, 2,048 k-points, 20 empty bands): 11 s on 4 vCPUs (AMD EPYC)."]}}